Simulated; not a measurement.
{"formula": "C9H8Cl3NO2", "space_group": "P-1", "property": "orbital make-up of the electronic states", "method": {"name": "r²SCAN+rVV10, with Löwdin's projections of the states", "program": "our DFT code", "known_error": "In our tests on 61 crystals, our DFT code and VASP agreed within 0.05 eV on a centre and 1 point on a share nine times in ten, but another choice of orbitals often changes a share by 10 to 60% of itself, and typically moves a centre by 0.1 eV, or by 0.3 for an early metal's d and 0.7 for a metal's p."}, "notes": ["Our DFT code projects the states on free atoms' orbitals, made orthogonal by Löwdin's method, and our own script averages over energy, so counts and shares are approximate.", "A shell's centre is the mean energy of the middle 80% of its filled states, over all its element's atoms, and its marks are the means around their 10% and 90% points. Its count includes its share of the bonds, so a formally empty shell has one too.", "Energies are from the valence-band top, and states are counted down to −12 eV. A shell may have gaps between its marks, so its centre is a mean and needn't be a level. Weight in a distant band can pull a mark far out, and the centre too.", "The shares of the highest filled and the lowest empty state are means over any states that are degenerate with them. Those within 0.3 eV can differ, since a flatter band nearby can outweigh that state.", "The rest of the states lies in shells that aren't named, such as most elements' outer s, or in no orbital, as between the atoms.", "The remaining notes are on the crystal's structure and ground state.", "In a crystal of molecules, the gap in r²SCAN+rVV10 was typically 35 to 45% narrower than by G₀W₀ in our tests."], "caution": "Some of these results are doubtful; see the notes after them.", "structure": {"cell": {"a": 7.25, "b": 7.055, "c": 10.775, "alpha": 98.33, "beta": 104.84, "gamma": 101.5}, "sites": [["C", "2i", -0.0033, 0.2467, 0.2935], ["C", "2i", 0.0599, 0.7729, 0.978], ["C", "2i", 0.1269, 0.3001, 0.1113], ["C", "2i", 0.1549, 0.3108, 0.2448], ["C", "2i", 0.1908, 0.8249, 0.799], ["C", "2i", 0.1833, 0.3224, 0.6586], ["C", "2i", 0.2192, 0.834, 0.9315], ["C", "2i", 0.2083, 0.3179, 0.5217], ["C", "2i", 0.3367, 0.1763, 0.504], ["H", "2i", 0.091, 0.8244, 0.5501], ["H", "2i", 0.0905, 0.4214, 0.6751], ["H", "2i", 0.1127, 0.1752, 0.6672], ["H", "2i", 0.2873, 0.4649, 0.5169], ["H", "2i", 0.3024, 0.3713, 0.3106], ["H", "2i", 0.3253, 0.3746, 0.7338], ["H", "2i", 0.3652, 0.8877, 1.0001], ["H", "2i", 0.3966, 0.8459, 0.4474], ["O", "2i", 0.2675, 0.0006, 0.4511], ["O", "2i", 0.4749, 0.7422, 0.4438], ["N", "2i", 0.0186, 0.2598, 0.425], ["Cl", "2i", 0.0995, 0.7909, 0.1442], ["Cl", "2i", 0.3282, 0.3791, 0.0576], ["Cl", "2i", 0.3945, 0.9019, 0.7454]], "relaxed_in": "r²SCAN+rVV10", "starting_structure": "a measured one from the Crystallography Open Database"}, "values": {"filled_shells": {"C 2p": {"electrons_per_atom": 2.6, "centre_eV": -5.81, "lower_mark_eV": -9.7, "upper_mark_eV": -1.8}, "H 1s": {"electrons_per_atom": 0.6, "centre_eV": -6.27, "lower_mark_eV": -10.5, "upper_mark_eV": -4.0}, "O 2p": {"electrons_per_atom": 4.5, "centre_eV": -5.46, "lower_mark_eV": -9.4, "upper_mark_eV": -2.7}, "N 2p": {"electrons_per_atom": 3.7, "centre_eV": -5.74, "lower_mark_eV": -10.5, "upper_mark_eV": -0.4}, "Cl 3p": {"electrons_per_atom": 5.0, "centre_eV": -3.83, "lower_mark_eV": -7.2, "upper_mark_eV": -2.0}}, "shares_within_0.3_eV_of_the_valence_band_top_percent": {"C 2p": 51, "N 2p": 28, "Cl 3p": 16, "H 1s": 1, "O 2p": 1, "the rest": 3}, "shares_within_0.3_eV_of_the_conduction_band_bottom_percent": {"C 2p": 70, "O 2p": 15, "Cl 3p": 3, "H 1s": 3, "the rest": 9}, "shares_of_the_highest_filled_state_percent": {"C 2p": 51, "N 2p": 31, "Cl 3p": 14, "H 1s": 2, "the rest": 3}, "shares_of_the_lowest_empty_state_percent": {"C 2p": 71, "O 2p": 14, "H 1s": 2, "Cl 3p": 2, "the rest": 10}}, "ground_state": {"method": "r²SCAN+rVV10", "program": "our DFT code", "energy_above_hull_meV_per_atom": 244, "magnetic_order": "none"}, "notes_on_the_results": {"notes": ["What a shell has below the lowest energy that is counted, as in the 2s bands of N, O and F, is left out, so its count can be short. That limit may run through a band here, so the marks and centres of H 1s and N 2p may depend on it.", "The remaining notes are on the crystal's structure and ground state.", "Its volume ends 7% smaller than in the measured structure from which it began. The calculation leaves out thermal and zero-point expansion."]}, "run_times": {"this_property": ["Our DFT code, r²SCAN+rVV10 single point with density of states (46 atoms, 48 k-points, 384-point k-mesh for the density of states): 3.1 min on 16 vCPUs (Intel Xeon)."]}}